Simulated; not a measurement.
{"film": "amorphous In–Ga oxide (In:Ga = 3:1)", "defect": "one H in an oxygen vacancy", "method": "Plane-wave PAW DFT in VASP 6.6.1, with the potentials In_d, Ga_d_GW, Zn, O and H, at 450 eV, in a periodic amorphous cell of about 72 metal atoms, made self-consistent at the one k-point (¼, ¼, ¼). Each run begins with a rough one in PBEsol, which in a charged cell gives a BRMIX warning, as it starts from neutral atoms. Every run is a single point at a structure that r²SCAN relaxed in our DFT code, in a cell that a learned potential had quenched. A defect's structure is a minimum from a search about one site. It needn't be the lowest there, nor its charge the stable one. The cell has one defect for about 100 O, and a uniform background cancels any charge. Its O are matched to the perfect film's by the least movement, which also names any vacant site, and a distance from the defect is from the nearest of that site and its H. r²SCAN and LAK are meta-GGAs, and HSE06 is a screened hybrid. A quadrupole coupling, as NMR sees it, is C_Q = eQV_zz/h, where V_zz is the largest principal value in size of the electric field gradient at the nucleus, with the atoms at rest and no spin. η is that tensor's asymmetry, from 0 to 1, and near 1 the sign of C_Q means little. Q is 2.85783 for ²H, −25.58 for ¹⁷O, 772 for ¹¹⁵In, 107 for ⁷¹Ga and 122 for ⁶⁷Zn, in mb (Pyykkö, Mol. Phys. 116, 1328, 2018), the last good to 8%. The cores are frozen, so their polarisation is left out. The atoms described are any H, any hydroxyl's O, the nearest metal to any H on metal and, where electrons are trapped, the nearby metal or pair of metals whose spheres gain most s electrons in r²SCAN. Beside an H, those must also match the metals that hold the electrons in our DFT code. If that leaves no O or no metal, the most changed one is added, which is that within 4 Å whose 1s level the defect moves most, up or down. In, Ga and Zn count as bonded to O within 2.65, 2.35 and 2.5 Å, and to H within 2.45, 2.2 and 2.25, and H to O within 1.3.", "film's_making": "The film is modelled by 8 cubic, periodic and stoichiometric cells of 180 atoms, with no surface and no hydrogen of their own. A learned potential cooled each from a melt, at 10 K/ps from 1,900 to 700 K, at no pressure. r²SCAN relaxed the cells to zero pressure, though a cube keeps a shear stress of about 1 GPa, and aged them: it put a vacancy (neutral, and +2) or a proton at each O, or a hydride beside each metal atom, relaxed, undid that and relaxed again, and kept any form that was over 0.04 eV lower with no O–O or metal–metal bond. A wider search can still find lower ones. A sputtered or ALD film isn't made so, and its structure may differ.", "known_errors": "Against PySCF's r²SCAN with all electrons in 11 small molecules, the gradients at In, Ga and Zn were on average 10 to 12% too small with the usual potentials, and 2 to 4% with semicore ones, which free the next s and p shells. With either they were about 4% too small at O, and 3% too large at H. In four cells of amorphous InGaZnO₄, semicore potentials raised In's by 10%, Ga's by 9% and Zn's by 4%. No value here is corrected for that. In five defects' cells with the usual potentials, a cutoff of 600 eV or four k-points moved an element's in r²SCAN by under 1% on average. No larger cell was tried, and no second code has repeated a film.", "lab_check": "Against seven measured couplings of Zn, Ga and O in crystalline oxides and hydroxides, r²SCAN's median miss was 20%, which misses our bar of 15%, LAK's 20% and HSE06's 18%. r²SCAN's were 20 to 26% too small at three Ga, 43% at the one Zn, and up to 17% too large at three O. With semicore potentials, which we tried afterwards, its median miss was 18%. We found none at In or H, or in a film.", "series": "Quadrupole couplings: single H atoms in oxygen vacancies in amorphous In–Ga oxide (In:Ga = 3:1)", "cell": {"name": "cell 8, site 176", "atoms_with_no_defect": "In54 Ga18 O108", "side_Å": 13.25, "film's_density_g/cm³": 6.51}, "charge": "+1", "hydrogen_is": "H on metal", "metals_about_the_vacant_site_in_the_perfect_film": "In4", "atoms_within_4_Å_of_the_defect_or_described_below,_by_their_numbers_in_this_cell,_xyz_in_Å": "the vacant site: -0.01 0.42 0.12; H 179: 0.00 0.00 0.00; In 14: -1.07 -1.34 0.92; In 8: 1.13 0.04 -1.91; In 6: 1.72 2.14 1.00; In 32: -1.84 1.55 1.83; O 133: 2.12 -1.51 -0.96; O 174: 2.72 0.92 -0.45; O 141: -2.22 2.23 -0.10; O 118: 0.52 3.21 -0.35; Ga 66: -0.95 2.71 -1.39; O 151: -0.34 1.43 -2.58; O 173: 0.23 2.11 2.49; O 146: -2.80 -0.24 0.89; O 138: -0.98 -0.27 2.85; O 172: 2.35 0.27 1.97; O 73: -1.05 -2.69 -0.88; O 158: 0.29 -2.96 1.28; Ga 59: 3.21 -0.79 0.47; In 27: 0.93 0.15 3.45; In 53: 1.09 -3.26 -0.73; O 147: 0.03 -1.25 -3.35; O 164: -3.10 0.20 -2.50", "nuclei": [{"nucleus": "²H of atom 179", "is": "an H on metal", "neighbours_(and_how_many_O_each_metal_has)": "In at 1.94 Å (5 O), In at 2.21 Å (5 O); nearest O at 2.78 and 2.91 Å", "C_Q_MHz": {"r²SCAN": 0.037, "LAK": 0.039, "HSE06": 0.038}, "η": {"r²SCAN": 0.31, "LAK": 0.32, "HSE06": 0.32}}, {"nucleus": "¹⁷O of atom 174", "is": "the most changed O within 4 Å", "neighbours_(and_how_many_O_each_metal_has)": "Ga at 1.84 Å (5 O), Ga at 2.01 Å (6 O), In at 2.14 Å (5 O), In at 2.33 Å (5 O)", "from_the_defect_Å": 2.84, "in_the_perfect_film": "Ga at 1.82 Å (5 O), Ga at 1.96 Å (6 O), In at 2.13 Å (6 O), In at 2.38 Å (6 O)", "moved_from_there_Å": 0.09, "in_the_perfect_film_in_r²SCAN": {"C_Q_MHz": 3.64, "η": 0.11}, "C_Q_MHz": {"r²SCAN": 2.68, "LAK": 2.56, "HSE06": 2.74}, "η": {"r²SCAN": 0.33, "LAK": 0.34, "HSE06": 0.32}}, {"nucleus": "¹¹⁵In of atom 14", "is": "the nearest metal to an H on metal", "neighbours": "O at 2.05, 2.15, 2.21, 2.25 and 2.32 Å; H at 1.94 Å; nearest metal In at 3.01 Å", "from_the_defect_Å": 1.94, "in_the_perfect_film": "O at 2.09, 2.13, 2.16, 2.20, 2.23 and 2.38 Å; nearest metal In at 3.02 Å", "moved_from_there_Å": 0.08, "in_the_perfect_film_in_r²SCAN": {"C_Q_MHz": -154, "η": 0.65}, "C_Q_MHz": {"r²SCAN": -224, "LAK": -223, "HSE06": -237}, "η": {"r²SCAN": 0.49, "LAK": 0.49, "HSE06": 0.48}}], "other_atoms_within_4_Å": {"columns": "the atom (and its neighbours), its distance from the defect in Å, C_Q in MHz in the perfect film in r²SCAN, the same here in r²SCAN, LAK and HSE06, and η here in r²SCAN", "rows": ["In 8 (5 O and 1 H, was 6 O) 2.21 -213 -268 -267 -284 0.72", "In 6 (5 O, was 6 O) 2.59 127 167 166 174 0.38", "In 32 (6 O, was 7 O) 2.74 -136 166 164 174 0.40", "O 133 (In2Ga) 2.78 4.00 4.40 4.06 4.64 0.11", "O 141 (In3Ga) 2.86 2.44 3.49 3.26 3.66 0.45", "O 118 (In2Ga) 2.87 5.07 5.82 5.42 6.06 0.60", "Ga 66 (4 O) 2.90 21.5 21.5 21.4 22.1 0.28", "O 151 (In3Ga) 2.91 -2.62 2.92 2.74 3.04 0.68", "O 173 (In3Ga) 2.91 -2.98 -3.04 -2.95 -3.11 0.95", "O 146 (In3, was In3Ga) 2.95 2.83 -3.17 -2.87 -3.42 0.88", "O 138 (In4) 2.98 2.49 2.48 2.29 2.61 0.56", "O 172 (In3Ga) 3.00 2.32 1.76 1.70 1.79 0.65", "O 73 (In4) 3.02 3.03 3.31 3.13 3.45 0.83", "O 158 (In4) 3.24 1.22 1.25 1.18 1.31 0.46", "Ga 59 (6 O) 3.34 20.0 19.0 19.1 19.6 0.35", "In 27 (5 O) 3.46 -115 -133 -133 -140 0.15", "In 53 (6 O) 3.52 184 171 169 179 0.48", "O 147 (In4) 3.57 2.60 2.85 2.64 3.08 0.73", "O 164 (In4) 3.99 -2.87 -2.87 -2.59 -3.07 0.52"]}, "run_times": ["r²SCAN ground state, with core levels and field gradients, in VASP, 2 runs (180 atoms): 496 to 795 s each on 16 vCPUs (AMD EPYC, Intel Xeon).", "LAK ground state, with core levels and field gradients, in VASP (180 atoms): 1,237 s on 16 vCPUs (AMD EPYC).", "HSE06 ground state, with core levels and field gradients, in VASP (180 atoms): 3,578 s on 16 vCPUs (AMD EPYC)."]}